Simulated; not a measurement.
{"formula": "SnN2S2", "space_group": "C2/m", "property": "Bader charges", "method": {"name": "r²SCAN+rVV10, with Bader's analysis of the density", "program": "our DFT code", "known_error": "In our tests on over 100 crystals, our DFT code's and VASP's mean charges of an element differed by 0.01 e in the median, and by about 0.3 e at most, in perchlorates, where our DFT code's match a calculation with all the electrons."}, "notes": ["A Bader charge is not an oxidation state: in a salt it's usually smaller, and in an alloy it also counts how the atoms share the space.", "Our own script averages the atoms' charges, and gives any maximum of the density on a bond between two like atoms of a non-metal or metalloid to those atoms.", "The values leave out spin–orbit coupling.", "The remaining notes are on the crystal's structure and ground state.", "The gap in r²SCAN+rVV10 is typically 20 to 30% too narrow, by our tests."], "values": {"mean_charges_e": {"Sn": 1.7, "N": -0.01, "S": -0.84}, "mean_basin_volumes_Å3": {"Sn": 14.4, "N": 18.5, "S": 28.9}}, "structure": {"cell": {"a": 6.34, "b": 3.655, "c": 9.993, "beta": 107.83}, "sites": [["Sn", "2a", 0, 0, 0], ["N", "4i", 0.0787, 0, 0.5425], ["S", "4i", 0.4075, 0, 0.1539]], "relaxed_in": "r²SCAN+rVV10", "starting_structure": "a calculated one from the Alexandria database"}, "ground_state": {"method": "r²SCAN+rVV10", "program": "our DFT code", "energy_above_hull_meV_per_atom": 11, "magnetic_order": "none"}, "notes_on_the_results": {"notes": ["The remaining notes are on the crystal's structure and ground state.", "The crystal's relaxation began in space group P-1 with 5 atoms in the primitive cell, and ended within 0.03 Å of the higher symmetry of space group C2/m."]}, "run_times": {"this_property": ["Our DFT code, r²SCAN+rVV10 single point with Bader charges (5 atoms, 360 k-points): 16 s on 4 vCPUs (AMD EPYC)."]}}